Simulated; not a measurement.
{"series": "Ions by the loss of NH3 from SiClₙ(NH3), in the gas", "what_changes": "the number of Cl ligands, n", "about": "These values are gathered from the members' own records, and the series may have further members that aren't given here. A pair of members is compared in the methods that have both. The methods disagree on it if two put it in opposite orders, each by more than any stated margin, and it's otherwise too close to tell if one is within that margin. Signs are counted likewise. A percentage is null where the mean size is within the margin. Agreement between methods doesn't show that they're right.", "quantities": [{"quantity": "the threshold at 0 K of dissociative ionisation, in eV", "methods_and_checks": ["A threshold is the least energy that an electron has to bring for the parts at rest, with no barrier or resonance calculated, and a negative one means that the step gives out energy. Single points in PySCF, in a triple-zeta basis with diffuse functions (quadruple zeta for CCSD(T)), on ωB97X-D3(BJ) structures, with a shared spin–orbit shift and, unless the value is vertical, zero-point energy. A member may never have been made. Each ion has the lowest form that any start reached. Other isomers weren't searched for, and may lie lower. The check that follows covers only the members that are marked as within it. On 16 measured thresholds of dissociative ionisation (of halomethanes, three hydrides and three carbonyls), ωB97M-V is off by a mean of 0.25 eV (2.1%), which passes the limit of 3% that was set beforehand, as do its trends."], "members": [{"member": "e⁻ + Si(NH3) → Si⁺ + NH3 + 2 e⁻", "ωB97M-V": 8.79, "PBE0-D3(BJ)": 9.28, "r²SCAN-D4": 9.39, "B2GP-PLYP-D3(BJ)": 8.91, "CCSD(T)": 9.03}, {"member": "e⁻ + SiCl(NH3) → SiCl⁺ + NH3 + 2 e⁻", "ωB97M-V": 7.95, "PBE0-D3(BJ)": 8.4, "r²SCAN-D4": 8.44, "B2GP-PLYP-D3(BJ)": 8.11, "CCSD(T)": 8.12}, {"member": "e⁻ + SiCl2(NH3) → SiCl2⁺ + NH3 + 2 e⁻", "ωB97M-V": 10.47, "PBE0-D3(BJ)": 10.4, "r²SCAN-D4": 10.24, "B2GP-PLYP-D3(BJ)": 10.36, "CCSD(T)": 10.46}, {"member": "e⁻ + SiCl3(NH3) → SiCl3⁺ + NH3 + 2 e⁻", "ωB97M-V": 8.09, "PBE0-D3(BJ)": 8.31, "r²SCAN-D4": 8.33, "B2GP-PLYP-D3(BJ)": 8.12, "CCSD(T)": 8.09}], "agreement": {"margin": 0.05, "all methods": {"on_each_member's_sign": {"agree": 4, "disagree": 0}, "on_each_pair's_order": {"agree": 5, "disagree": 1}}, "PBE0-D3(BJ) against ωB97M-V": {"on_each_member's_sign": {"agree": 4, "disagree": 0}, "on_each_pair's_order": {"agree": 5, "disagree": 1}, "mean_difference": 0.273, "mean_absolute_difference_as_percent_of_the_mean_size": 3.5, "mean_absolute_difference_in_changes_between_members_as_percent_of_their_mean_size": 23.1}, "r²SCAN-D4 against ωB97M-V": {"on_each_member's_sign": {"agree": 4, "disagree": 0}, "on_each_pair's_order": {"agree": 5, "disagree": 1}, "mean_difference": 0.275, "mean_absolute_difference_as_percent_of_the_mean_size": 4.4, "mean_absolute_difference_in_changes_between_members_as_percent_of_their_mean_size": 33.2}, "B2GP-PLYP-D3(BJ) against ωB97M-V": {"on_each_member's_sign": {"agree": 4, "disagree": 0}, "on_each_pair's_order": {"agree": 5, "disagree": 0, "too_close_to_tell": 1}, "mean_difference": 0.05, "mean_absolute_difference_as_percent_of_the_mean_size": 1.2, "mean_absolute_difference_in_changes_between_members_as_percent_of_their_mean_size": 10.9}, "CCSD(T) against ωB97M-V": {"on_each_member's_sign": {"agree": 4, "disagree": 0}, "on_each_pair's_order": {"agree": 5, "disagree": 0, "too_close_to_tell": 1}, "mean_difference": 0.1, "mean_absolute_difference_as_percent_of_the_mean_size": 1.2, "mean_absolute_difference_in_changes_between_members_as_percent_of_their_mean_size": 11.1}}}, {"quantity": "the threshold at 0 K of dissociative attachment, with the electron on what remains, in eV", "methods_and_checks": ["A threshold is the least energy that an electron has to bring for the parts at rest, with no barrier or resonance calculated, and a negative one means that the step gives out energy. Single points in PySCF, in a triple-zeta basis with diffuse functions (quadruple zeta for CCSD(T)), on ωB97X-D3(BJ) structures, with a shared spin–orbit shift and, unless the value is vertical, zero-point energy. A member may never have been made. Each ion has the lowest form that any start reached. Other isomers weren't searched for, and may lie lower. Thresholds of attachment aren't checked against measurements."], "members": [{"member": "e⁻ + Si(NH3) → Si⁻ + NH3", "ωB97M-V": -0.38, "PBE0-D3(BJ)": -0.36, "r²SCAN-D4": -0.43, "B2GP-PLYP-D3(BJ)": -0.34, "CCSD(T)": -0.49}, {"member": "e⁻ + SiCl(NH3) → SiCl⁻ + NH3", "ωB97M-V": -0.28, "PBE0-D3(BJ)": -0.34, "r²SCAN-D4": -0.41, "B2GP-PLYP-D3(BJ)": -0.32, "CCSD(T)": -0.41}, {"member": "e⁻ + SiCl2(NH3) → SiCl2⁻ + NH3", "ωB97M-V": -0.23, "PBE0-D3(BJ)": -0.36, "r²SCAN-D4": -0.43, "B2GP-PLYP-D3(BJ)": -0.31, "CCSD(T)": -0.33}, {"member": "e⁻ + SiCl3(NH3) → SiCl3⁻ + NH3", "ωB97M-V": -2.69, "PBE0-D3(BJ)": -2.44, "r²SCAN-D4": -2.34, "B2GP-PLYP-D3(BJ)": -2.56, "CCSD(T)": -2.65}], "agreement": {"margin": 0.05, "all methods": {"on_each_member's_sign": {"agree": 4, "disagree": 0}, "on_each_pair's_order": {"agree": 3, "disagree": 0, "too_close_to_tell": 3}}, "PBE0-D3(BJ) against ωB97M-V": {"on_each_member's_sign": {"agree": 4, "disagree": 0}, "on_each_pair's_order": {"agree": 3, "disagree": 0, "too_close_to_tell": 3}, "mean_difference": 0.02, "mean_absolute_difference_as_percent_of_the_mean_size": 12.8, "mean_absolute_difference_in_changes_between_members_as_percent_of_their_mean_size": 16.3}, "r²SCAN-D4 against ωB97M-V": {"on_each_member's_sign": {"agree": 4, "disagree": 0}, "on_each_pair's_order": {"agree": 3, "disagree": 0, "too_close_to_tell": 3}, "mean_difference": -0.0075, "mean_absolute_difference_as_percent_of_the_mean_size": 20.4, "mean_absolute_difference_in_changes_between_members_as_percent_of_their_mean_size": 23.1}, "B2GP-PLYP-D3(BJ) against ωB97M-V": {"on_each_member's_sign": {"agree": 4, "disagree": 0}, "on_each_pair's_order": {"agree": 3, "disagree": 0, "too_close_to_tell": 3}, "mean_difference": 0.0125, "mean_absolute_difference_as_percent_of_the_mean_size": 8.1, "mean_absolute_difference_in_changes_between_members_as_percent_of_their_mean_size": 9.5}, "CCSD(T) against ωB97M-V": {"on_each_member's_sign": {"agree": 4, "disagree": 0}, "on_each_pair's_order": {"agree": 5, "disagree": 0, "too_close_to_tell": 1}, "mean_difference": -0.075, "mean_absolute_difference_as_percent_of_the_mean_size": 10.6, "mean_absolute_difference_in_changes_between_members_as_percent_of_their_mean_size": 7.0}}}]}